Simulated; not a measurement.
{"film": "amorphous In–Ga oxide (In:Ga = 3:1)", "defect": "one added H", "method": "Plane-wave PAW DFT in VASP 6.6.1, with the potentials In_d, Ga_d_GW, Zn, O and H, at 450 eV, in a periodic amorphous cell of about 72 metal atoms, made self-consistent at the one k-point (¼, ¼, ¼). Each run begins with a rough one in PBEsol, which in a charged cell gives a BRMIX warning, as it starts from neutral atoms. Every run is a single point at a structure that r²SCAN relaxed in our DFT code, in a cell that a learned potential had quenched. A defect's structure is a minimum from a search about one site. It needn't be the lowest there, nor its charge the stable one. The cell has one defect for about 100 O, and a uniform background cancels any charge. Its O are matched to the perfect film's by the least movement, which also names any vacant site, and a distance from the defect is from the nearest of that site and its H. r²SCAN and LAK are meta-GGAs, and HSE06 is a screened hybrid. A quadrupole coupling, as NMR sees it, is C_Q = eQV_zz/h, where V_zz is the largest principal value in size of the electric field gradient at the nucleus, with the atoms at rest and no spin. η is that tensor's asymmetry, from 0 to 1, and near 1 the sign of C_Q means little. Q is 2.85783 for ²H, −25.58 for ¹⁷O, 772 for ¹¹⁵In, 107 for ⁷¹Ga and 122 for ⁶⁷Zn, in mb (Pyykkö, Mol. Phys. 116, 1328, 2018), the last good to 8%. The cores are frozen, so their polarisation is left out. The atoms described are any H, any hydroxyl's O, the nearest metal to any H on metal and, where electrons are trapped, the nearby metal or pair of metals whose spheres gain most s electrons in r²SCAN. Beside an H, those must also match the metals that hold the electrons in our DFT code. If that leaves no O or no metal, the most changed one is added, which is that within 4 Å whose 1s level the defect moves most, up or down. In, Ga and Zn count as bonded to O within 2.65, 2.35 and 2.5 Å, and to H within 2.45, 2.2 and 2.25, and H to O within 1.3.", "film's_making": "The film is modelled by 8 cubic, periodic and stoichiometric cells of 180 atoms, with no surface and no hydrogen of their own. A learned potential cooled each from a melt, at 10 K/ps from 1,900 to 700 K, at no pressure. r²SCAN relaxed the cells to zero pressure, though a cube keeps a shear stress of about 1 GPa, and aged them: it put a vacancy (neutral, and +2) or a proton at each O, or a hydride beside each metal atom, relaxed, undid that and relaxed again, and kept any form that was over 0.04 eV lower with no O–O or metal–metal bond. A wider search can still find lower ones. A sputtered or ALD film isn't made so, and its structure may differ.", "known_errors": "Against PySCF's r²SCAN with all electrons in 11 small molecules, the gradients at In, Ga and Zn were on average 10 to 12% too small with the usual potentials, and 2 to 4% with semicore ones, which free the next s and p shells. With either they were about 4% too small at O, and 3% too large at H. In four cells of amorphous InGaZnO₄, semicore potentials raised In's by 10%, Ga's by 9% and Zn's by 4%. No value here is corrected for that. In five defects' cells with the usual potentials, a cutoff of 600 eV or four k-points moved an element's in r²SCAN by under 1% on average. No larger cell was tried, and no second code has repeated a film.", "lab_check": "Against seven measured couplings of Zn, Ga and O in crystalline oxides and hydroxides, r²SCAN's median miss was 20%, which misses our bar of 15%, LAK's 20% and HSE06's 18%. r²SCAN's were 20 to 26% too small at three Ga, 43% at the one Zn, and up to 17% too large at three O. With semicore potentials, which we tried afterwards, its median miss was 18%. We found none at In or H, or in a film.", "series": "Quadrupole couplings: added H atoms in amorphous In–Ga oxide (In:Ga = 3:1)", "cell": {"name": "cell 8, site 176", "atoms_with_no_defect": "In54 Ga18 O108", "side_Å": 13.25, "film's_density_g/cm³": 6.51}, "charge": "−1", "hydrogen_is": "a hydroxyl", "atoms_within_4_Å_of_the_defect_or_described_below,_by_their_numbers_in_this_cell,_xyz_in_Å": "H 180: 0.00 0.00 0.00; O 99: 0.53 -0.79 0.24; O 164: -1.10 1.11 -0.93; In 40: -0.20 -2.32 -1.07; In 14: 0.86 -0.46 2.43; O 146: -1.21 0.09 2.32; In 5: 0.47 0.90 -2.46; In 31: -2.06 1.40 0.97; O 176: 1.92 1.32 1.69; O 150: -0.75 -0.86 -2.76; O 151: 1.58 2.30 -1.12; O 147: 2.26 -0.21 -2.05; In 8: 3.00 0.90 -0.30; O 141: -0.43 2.96 1.45; O 119: -2.38 -2.15 -0.90; In 21: -2.79 -0.25 -1.95; Ga 66: 0.95 3.43 0.19; O 73: 1.37 -3.35 0.18; O 114: -3.78 0.36 -0.06; O 155: -1.10 -3.56 1.00; Ga 58: -2.74 -2.58 0.99", "about_this_form": ["A wider search in r²SCAN has since found a lower form at this site and charge.", "Its H is bonded as at charge +1, and metals nearby trap the two further electrons. Except in Ga-rich films with no In, such forms nearly always lie over their site's form at +1 in HSE06, even with the Fermi level at the conduction edge.", "The film doesn't go back once this defect is undone, so its changes include a lasting rearrangement."], "nuclei": [{"nucleus": "²H of atom 180", "is": "a hydroxyl's H", "neighbours_(and_how_many_O_each_metal_has)": "nearest O at 0.982 and 1.82 Å; its O has In at 2.14 Å (6 O), In at 2.24 Å (6 O)", "C_Q_MHz": {"r²SCAN": 0.238, "LAK": 0.237, "HSE06": 0.24}, "η": {"r²SCAN": 0.07, "LAK": 0.07, "HSE06": 0.07}}, {"nucleus": "¹⁷O of atom 99", "is": "a hydroxyl's O", "neighbours_(and_how_many_O_each_metal_has)": "In at 2.14 Å (6 O), In at 2.24 Å (6 O); H at 0.982 Å", "from_the_defect_Å": 0.98, "in_the_perfect_film": "In at 2.07 Å (6 O), In at 2.09 Å (6 O), Ga at 2.17 Å (5 O), In at 2.51 Å (7 O)", "moved_from_there_Å": 2.87, "in_the_perfect_film_in_r²SCAN": {"C_Q_MHz": 2.83, "η": 0.53}, "C_Q_MHz": {"r²SCAN": 5.93, "LAK": 5.81, "HSE06": 6.11}, "η": {"r²SCAN": 0.71, "LAK": 0.85, "HSE06": 0.66}}, {"nucleus": "⁷¹Ga of atom 58", "is": "a metal with a share of the trapped electrons", "neighbours": "O at 1.90, 1.91 and 1.98 Å; nearest metal Ga at 2.70 Å", "from_the_defect_Å": 3.89, "in_the_perfect_film": "O at 1.82, 1.84, 1.85 and 1.86 Å; nearest metal In at 3.08 Å", "moved_from_there_Å": 0.41, "s_electrons_gained_in_r²SCAN": 0.12, "in_the_perfect_film_in_r²SCAN": {"C_Q_MHz": 9.9, "η": 0.91}, "C_Q_MHz": {"r²SCAN": -20.5, "LAK": -22.5, "HSE06": -21.7}, "η": {"r²SCAN": 0.35, "LAK": 0.33, "HSE06": 0.34}}], "other_atoms_within_4_Å": {"columns": "the atom (and its neighbours), its distance from the defect in Å, C_Q in MHz in the perfect film in r²SCAN, the same here in r²SCAN, LAK and HSE06, and η here in r²SCAN", "rows": ["O 164 (In4) 1.82 -2.87 -2.68 -2.46 -2.84 0.37", "In 40 (6 O, was 5 O) 2.56 222 247 245 261 0.83", "In 14 (6 O) 2.61 -154 -65 -67 -70 0.21", "O 146 (In2Ga, was InGa2) 2.62 5.84 4.93 4.56 5.17 0.36", "In 5 (6 O) 2.66 -104 155 153 164 0.64", "In 31 (6 O) 2.68 280 213 212 223 0.58", "O 176 (In4) 2.88 4.23 3.94 3.71 4.17 0.45", "O 150 (In4) 2.98 -2.32 1.91 1.82 1.97 0.59", "O 151 (In3Ga) 3.00 -2.62 -2.67 -2.57 -2.76 0.59", "O 147 (In3, was In4) 3.06 2.60 5.20 4.83 5.49 0.43", "In 8 (6 O) 3.15 -213 -227 -226 -238 0.31", "O 141 (In3Ga) 3.33 2.44 2.09 1.94 2.22 0.71", "O 119 (In3Ga, was In2Ga) 3.33 4.02 2.26 2.09 2.42 0.63", "In 21 (6 O) 3.41 -134 161 158 169 0.78", "Ga 66 (4 O) 3.56 21.5 22.2 22.2 22.8 0.06", "O 73 (In4) 3.62 3.03 1.97 1.81 2.09 0.58", "O 114 (In4) 3.80 -1.30 -1.76 -1.61 -1.82 0.08", "O 155 (In3Ga, was In2Ga) 3.86 5.75 3.60 3.36 3.77 0.74"]}, "run_times": ["r²SCAN ground state, with core levels and field gradients, in VASP, 2 runs (180 to 181 atoms): 496 to 810 s each on 16 vCPUs (AMD EPYC).", "LAK ground state, with core levels and field gradients, in VASP (181 atoms): 965 s on 16 vCPUs (AMD EPYC).", "HSE06 ground state, with core levels and field gradients, in VASP (181 atoms): 2,618 s on 16 vCPUs (AMD EPYC)."]}